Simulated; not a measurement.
{"formula": "TeSe", "space_group": "I4/mmm", "property": "band gap", "method": {"name": "HSE06, without phonons or spin–orbit coupling, but for the values that name the coupling", "program": "dft", "known_error": "In our tests HSE06 closed several narrow gaps, of up to 0.3 eV, and an optical one of 0.75 eV. A zero can also be false where the real crystal has a lower symmetry."}, "notes": ["The calculation keeps the crystal's symmetry, so it could miss a gap that needs orbitals or charges to order, or atoms to pair."], "caution": "The crystal's structure or ground state is in some doubt; see the notes after the results.", "structure": {"cell": {"a": 4.1, "c": 12.959}, "sites": [["Te", "4e", 0, 0, 0.1166], ["Se", "4e", 0, 0, 0.3687]], "relaxed_in": "r²SCAN+rVV10", "starting_structure": "a calculated one from the Alexandria database"}, "values": {"band_gap_eV": 0.0, "band_gap_with_spin_orbit_eV": 0.0}, "measured": ["Measured on Se0.5Te0.5 (alloy, P3121): optical gap 0.75 eV (approximate, nominal composition, optical absorption)."], "ground_state": {"method": "r²SCAN+rVV10", "program": "dft", "energy_above_hull_meV_per_atom": 88, "band_gap_eV": 0.0, "band_gap_with_spin_orbit_eV": 0.0, "magnetic_order": "none"}, "notes_on_the_results": {"notes": ["When HSE06 is made self-consistent with spin–orbit coupling, there is still no gap.", "The remaining notes are on the crystal's structure and ground state.", "Another structure of this formula, one from the Materials Project in space group P1, whose strongest bonds, judged by their lengths, form chains, lies 86 meV per atom below the crystal."]}, "run_times": {"this_property": ["HSE06 single point with band energies (4 atoms, 147 k-points, bands at 8 k-points): 13 s on 16 vCPUs (AMD EPYC).", "r²SCAN+SOC single point with band energies (4 atoms, 243 k-points, with a search for the band edges over many further k-points): 12 s on 16 vCPUs (AMD EPYC).", "HSE06+SOC single point with band energies (4 atoms, 147 k-points, bands at 3 k-points): 73 s on 16 vCPUs (AMD EPYC).", "r²SCAN single point, 2 runs (4 atoms): 5 s (100 k-points) and 12 s (1,944 k-points) on 4 vCPUs (AMD EPYC).", "r²SCAN single point with band energies (4 atoms, 400 k-points, bands at 184 k-points): 11 s on 4 vCPUs (AMD EPYC).", "Together these used 28 vCPU-minutes."]}}